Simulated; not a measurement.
{"material": "amorphous Zr₀.₆Ti₀.₄O₂ on 4H-SiC", "family": "amorphous insulators on GaN and silicon carbide", "design": {"channel": "4H-SiC", "host": "Zr", "guest": "Ti", "share": 0.4, "nitrogen": 0}, "what": "one cell of amorphous Zr₀.₆Ti₀.₄O₂", "formula": "Ti14Zr21O70", "method": "Quenched from the melt with the learned potential PET-MAD, which also gave the vibrations, and relaxed with its cell in r²SCAN (our DFT code). The gap with vibrations is from one snapshot, so its difference from the gap at rest is noisy. A gap is at Γ. It passes over one filled level for every 20 anions, and up to as many empty ones that are spread over fewer than ten atoms. The optical permittivity is from r²SCAN in VASP.", "check_against_measurements": {"summary": "Barriers for holes were compared with 18 photoemission values from three groups, mostly of simple oxides on GaN. A change of insulator within one group's values was 0.63 eV off, against 1.03 eV for predicting no change, but among the metal oxides alone it was hardly better than predicting no change. Barriers for electrons failed the same check (1.6 eV off, no better than no change), and oxynitrides, the interface's own dipole and the other properties are unchecked.", "properties": {"barrier for holes": {"bar": "missed, with an error in a change of 0.63 eV, where 0.5 was allowed and predicting no change gives 1.03", "least_change_taken_as_resolved": "0.65 eV"}}, "failed": {"barrier for electrons": "an error in a change of 1.63 eV, against a bar of 0.50 and 1.60 for predicting no change"}}, "known_limit": "Against 12 measured cases on GaN and SiC, ten of this method's conduction edges were within about 0.8 eV, as often high as low. MgO's was about 3 eV too low, and that of an oxide of Al and Ti 1.5 eV too high. So a change in the barrier for electrons between insulators was no better than predicting none.", "caveats": ["By our own rule, a cell is partly crystallised if its cations' strongest Bragg peak is over half a perfect crystal's. Glassy ones have 0.15 to 0.4 of it, and some lie between.", "The hybrid's gaps of these glasses can miss those of real films by about 2 eV either way. Silica's is 9.9 eV against a measured 8.9 (Afanas'ev and Stesmans, 2000), and MgO's barriers on GaN are 2.3 eV for holes and 0.1 for electrons, against a measured 1.2 and 2.8 (Supardan and colleagues, 2019)."], "quench_ps": 14.1, "partly_crystallised": false, "density_g_cm3": 4.721, "optical_permittivity_zz": 4.894, "gap_ev": {"r2scan": 3.614, "hse06": 4.804, "dielectric_dependent_pbe0": 5.132, "dielectric_dependent_pbe0_with_vibrations": 4.858}, "cations": {"Ti": {"anions_around": 5.429, "median_bond_angstrom": 1.946}, "Zr": {"anions_around": 6.619, "median_bond_angstrom": 2.125}}, "largest_force_left_ev_angstrom": 0.029, "structure_from_learned_potential": {"lattice_angstrom": [[11.151, 0.0, 0.0], [0.0, 11.151, 0.0], [0.0, 0.0, 11.151]], "sites_fractional": [["O", 0.4456, 0.2595, 0.5992], ["Ti", 0.1935, 0.5576, 0.0626], ["Zr", 0.0602, 0.8979, 0.3443], ["O", 0.6176, 0.0043, 0.9473], ["Ti", 0.3186, 0.8033, 0.1607], ["O", 0.9357, 0.9828, 0.456], ["O", 0.9112, 0.2792, 0.913], ["Ti", 0.2912, 0.8732, 0.5652], ["O", 0.1418, 0.0671, 0.3747], ["O", 0.266, 0.1544, 0.179], ["Zr", 0.4325, 0.0101, 0.9173], ["O", 0.348, 0.6294, 0.9578], ["O", 0.094, 0.4595, 0.1472], ["Zr", 0.7715, 0.6371, 0.0213], ["O", 0.8834, 0.7847, 0.9164], ["O", 0.3236, 0.9499, 0.7571], ["O", 0.8776, 0.4017, 0.6039], ["O", 0.398, 0.3673, 0.8382], ["O", 0.2589, 0.0794, 0.9341], ["Zr", 0.1005, 0.3612, 0.3442], ["O", 0.7201, 0.2159, 0.7587], ["O", 0.2382, 0.8658, 0.4135], ["Zr", 0.5961, 0.8217, 0.2256], ["O", 0.9637, 0.9709, 0.2003], ["O", 0.7015, 0.4184, 0.3879], ["O", 0.2247, 0.4737, 0.6468], ["O", 0.4809, 0.1266, 0.7813], ["Zr", 0.411, 0.2786, 0.1778], ["O", 0.2551, 0.6417, 0.1915], ["O", 0.0909, 0.6859, 0.0347], ["O", 0.1192, 0.2667, 0.4932], ["Zr", 0.0212, 0.6538, 0.8558], ["Zr", 0.4719, 0.4984, 0.9487], ["Zr", 0.6858, 0.8527, 0.8693], ["O", 0.8224, 0.3066, 0.1413], ["O", 0.0586, 0.4991, 0.4444], ["O", 0.5993, 0.2632, 0.1479], ["O", 0.6559, 0.7837, 0.0603], ["Zr", 0.0537, 0.1056, 0.5426], ["O", 0.4602, 0.8317, 0.562], ["Zr", 0.957, 0.3758, 0.0477], ["O", 0.4598, 0.7023, 0.2315], ["O", 0.9203, 0.3185, 0.3566], ["O", 0.6742, 0.2095, 0.4824], ["O", 0.1506, 0.2886, 0.9661], ["O", 0.8782, 0.1738, 0.5538], ["Zr", 0.1429, 0.0001, 0.8056], ["Ti", 0.8146, 0.3231, 0.4731], ["O", 0.3647, 0.4267, 0.0757], ["O", 0.8329, 0.536, 0.1811], ["Zr", 0.3694, 0.5511, 0.3161], ["Ti", 0.8623, 0.6748, 0.2786], ["O", 0.1271, 0.8215, 0.8558], ["O", 0.1519, 0.5184, 0.8919], ["Zr", 0.5369, 0.3384, 0.4524], ["Zr", 0.688, 0.4141, 0.2034], ["O", 0.6159, 0.4217, 0.6201], ["Ti", 0.6308, 0.103, 0.0872], ["O", 0.4561, 0.6035, 0.7407], ["O", 0.661, 0.6751, 0.5969], ["Zr", 0.2151, 0.359, 0.8069], ["Zr", 0.3196, 0.0516, 0.3388], ["O", 0.443, 0.4976, 0.4884], ["O", 0.6959, 0.904, 0.7], ["O", 0.4036, 0.9203, 0.2439], ["Zr", 0.0159, 0.8592, 0.0532], ["Ti", 0.8904, 0.1267, 0.1749], ["O", 0.2763, 0.3948, 0.2986], ["O", 0.9057, 0.5361, 0.9458], ["Ti", 0.776, 0.0631, 0.4535], ["O", 0.4331, 0.2002, 0.3472], ["O", 0.0322, 0.218, 0.1529], ["Zr", 0.894, 0.2483, 0.7432], ["Ti", 0.1573, 0.1498, 0.049], ["O", 0.9827, 0.7366, 0.3636], ["Ti", 0.6172, 0.5687, 0.7126], ["Ti", 0.6205, 0.8335, 0.5735], ["Ti", 0.0408, 0.4717, 0.6052], ["O", 0.1452, 0.9571, 0.6156], ["O", 0.0519, 0.3523, 0.728], ["O", 0.271, 0.7297, 0.6645], ["O", 0.798, 0.0888, 0.0546], ["Ti", 0.3312, 0.5809, 0.5873], ["O", 0.3472, 0.8575, 0.0092], ["O", 0.2752, 0.6322, 0.448], ["Zr", 0.3462, 0.7578, 0.8301], ["O", 0.0038, 0.0994, 0.732], ["O", 0.6744, 0.9323, 0.4501], ["O", 0.7131, 0.7221, 0.3184], ["O", 0.1621, 0.8667, 0.1796], ["Ti", 0.3691, 0.1274, 0.6599], ["O", 0.6859, 0.6636, 0.8482], ["O", 0.3556, 0.0374, 0.5208], ["O", 0.0076, 0.608, 0.6847], ["O", 0.6229, 0.526, 0.0687], ["O", 0.5055, 0.8349, 0.8426], ["O", 0.6168, 0.9985, 0.2019], ["O", 0.7941, 0.1142, 0.306], ["Zr", 0.5678, 0.2974, 0.7478], ["O", 0.6168, 0.444, 0.845], ["O", 0.2305, 0.1827, 0.7189], ["O", 0.4609, 0.1349, 0.0489], ["O", 0.8795, 0.7546, 0.1397], ["O", 0.5066, 0.4203, 0.2786], ["O", 0.0514, 0.0245, 0.9812]]}, "structure_after_r2scan": {"lattice_angstrom": [[11.072, 0.482, 0.631], [0.482, 10.666, -0.113], [0.631, -0.113, 11.096]], "sites_fractional": [["O", 0.4256, 0.2529, 0.5933], ["Ti", 0.1787, 0.5784, 0.0837], ["Zr", 0.0616, 0.8829, 0.3413], ["O", 0.6468, 0.9902, 0.9159], ["Ti", 0.3432, 0.7958, 0.1414], ["O", 0.9381, 0.9661, 0.4824], ["O", 0.8613, 0.3303, 0.9385], ["Ti", 0.2884, 0.8419, 0.556], ["O", 0.1227, 0.073, 0.3798], ["O", 0.2624, 0.1611, 0.1788], ["Zr", 0.4514, 0.0164, 0.9015], ["O", 0.3665, 0.658, 0.9933], ["O", 0.0672, 0.4893, 0.1738], ["Zr", 0.7556, 0.6447, 0.0058], ["O", 0.856, 0.8032, 0.9131], ["O", 0.3292, 0.9476, 0.7533], ["O", 0.8685, 0.4382, 0.6662], ["O", 0.4146, 0.3461, 0.8236], ["O", 0.2712, 0.1386, 0.9136], ["Zr", 0.0895, 0.3804, 0.3557], ["O", 0.7171, 0.1922, 0.7856], ["O", 0.2323, 0.8582, 0.4084], ["Zr", 0.6042, 0.8359, 0.2293], ["O", 0.9682, 0.9626, 0.2105], ["O", 0.672, 0.3448, 0.3552], ["O", 0.2319, 0.4593, 0.6657], ["O", 0.4994, 0.0978, 0.7413], ["Zr", 0.4041, 0.28, 0.1639], ["O", 0.2468, 0.6567, 0.2092], ["O", 0.0784, 0.7183, 0.056], ["O", 0.0855, 0.2865, 0.514], ["Zr", 0.0493, 0.6601, 0.8598], ["Zr", 0.4717, 0.4916, 0.9286], ["Zr", 0.7099, 0.8431, 0.7986], ["O", 0.8129, 0.2874, 0.1598], ["O", 0.0862, 0.5205, 0.4682], ["O", 0.5973, 0.2721, 0.0912], ["O", 0.6191, 0.7786, 0.0622], ["Zr", 0.0416, 0.1049, 0.5538], ["O", 0.4788, 0.8014, 0.5436], ["Zr", 0.947, 0.3901, 0.0714], ["O", 0.4605, 0.6935, 0.2478], ["O", 0.8956, 0.4003, 0.3864], ["O", 0.6448, 0.1697, 0.5255], ["O", 0.1168, 0.3121, 0.9856], ["O", 0.8677, 0.1946, 0.5739], ["Zr", 0.1464, 0.0158, 0.8082], ["Ti", 0.7896, 0.3077, 0.4645], ["O", 0.3491, 0.4197, 0.0571], ["O", 0.8047, 0.5314, 0.166], ["Zr", 0.3557, 0.5675, 0.3332], ["Ti", 0.8456, 0.6667, 0.273], ["O", 0.0834, 0.8487, 0.8667], ["O", 0.1865, 0.5345, 0.9071], ["Zr", 0.5088, 0.3013, 0.4321], ["Zr", 0.6615, 0.4113, 0.1805], ["O", 0.663, 0.396, 0.5842], ["Ti", 0.6551, 0.0973, 0.0526], ["O", 0.4423, 0.5881, 0.7596], ["O", 0.6984, 0.6614, 0.5988], ["Zr", 0.2223, 0.3348, 0.8225], ["Zr", 0.3034, 0.0337, 0.3224], ["O", 0.4356, 0.4781, 0.4896], ["O", 0.7185, 0.9112, 0.6254], ["O", 0.4307, 0.9186, 0.2207], ["Zr", 0.958, 0.8936, 0.0338], ["Ti", 0.8906, 0.1334, 0.201], ["O", 0.2655, 0.4037, 0.298], ["O", 0.9317, 0.5584, 0.9617], ["Ti", 0.7625, 0.0317, 0.4939], ["O", 0.4239, 0.1847, 0.3296], ["O", 0.0264, 0.2283, 0.1828], ["Zr", 0.8766, 0.2685, 0.7735], ["Ti", 0.1617, 0.1598, 0.0574], ["O", 0.9661, 0.7275, 0.3403], ["Ti", 0.7166, 0.5227, 0.6931], ["Ti", 0.638, 0.794, 0.5171], ["Ti", 0.054, 0.4646, 0.6251], ["O", 0.147, 0.9473, 0.6241], ["O", 0.0551, 0.3559, 0.7614], ["O", 0.2621, 0.7262, 0.7007], ["O", 0.8337, 0.0569, 0.0543], ["Ti", 0.3448, 0.5665, 0.6251], ["O", 0.3472, 0.8881, 0.9883], ["O", 0.2959, 0.6634, 0.4943], ["Zr", 0.3685, 0.7616, 0.8342], ["O", 0.9945, 0.1097, 0.7519], ["O", 0.6816, 0.9307, 0.4051], ["O", 0.6911, 0.7031, 0.3537], ["O", 0.2109, 0.904, 0.1981], ["Ti", 0.3732, 0.1005, 0.6399], ["O", 0.7211, 0.6498, 0.8269], ["O", 0.3568, 0.0121, 0.5006], ["O", 0.0159, 0.6189, 0.6963], ["O", 0.615, 0.5226, 0.0357], ["O", 0.531, 0.8321, 0.8111], ["O", 0.638, 0.0165, 0.1867], ["O", 0.825, 0.1431, 0.3573], ["Zr", 0.5784, 0.2702, 0.7122], ["O", 0.6296, 0.4301, 0.809], ["O", 0.2235, 0.1714, 0.7], ["O", 0.4719, 0.1212, 0.0432], ["O", 0.8233, 0.7745, 0.1528], ["O", 0.4867, 0.4189, 0.2645], ["O", 0.0718, 0.043, 0.9963]]}, "run_times": ["r²SCAN and HSE06 on the channel's crystal in our DFT code (8 atoms): 8 s on 16 vCPUs (Intel Xeon).", "melt, quench and vibrations of the glass with PET-MAD, 6 runs (105 atoms): 2,204 to 2,506 s each on 4 vCPUs (AMD EPYC).", "r²SCAN relaxation of the glass in our DFT code, 6 runs (105 atoms): 229 to 558 s each on 16 vCPUs (AMD EPYC).", "levels of the glass in our DFT code, once with HSE06 and twice with dielectric-dependent PBE0, 6 runs (105 atoms): 241 to 384 s each on 16 vCPUs (AMD EPYC).", "melt and quench of the insulator on the channel with PET-MAD, 10 runs (270 atoms): 1,006 to 1,803 s each on 16 vCPUs (AMD EPYC, Intel Xeon).", "r²SCAN relaxation of the stack in our DFT code, 10 runs (366 atoms): 230 to 460 s each on 16 vCPUs (AMD EPYC, Intel Xeon)."]}